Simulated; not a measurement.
{"formula": "Rb2AuH", "space_group": "Cmcm", "property": "spin–orbit splittings at the band edges", "method": {"name": "r²SCAN with spin–orbit coupling", "program": "our DFT code", "known_error": "In our tests on 11 semiconductors with no atom heavier than tellurium, r²SCAN's split-off energies were typically 5% under the measured ones (in Carrier and Wei, arXiv:cond-mat/0403409), while its gaps are usually too narrow, and its spin splittings have had only one test against measurement (Sakano et al., arXiv:1205.3005)."}, "notes": ["The bands, and so the gap, were made self-consistent with spin–orbit coupling, with no atom moved.", "The crystal has an inversion, which with time reversal keeps every level twofold, so no band's spins are split.", "Coordinates of k are in the reciprocal axes of the conventional cell."], "caution": "The crystal's structure or ground state is in some doubt; see the notes after the results.", "structure": {"cell": {"a": 4.561, "b": 24.246, "c": 4.61}, "sites": [["Rb", "4c", 0, 0.074, 0.25], ["Rb", "4c", 0, 0.3108, 0.25], ["Au", "4c", 0, 0.4643, 0.25], ["H", "4c", 0, 0.1926, 0.25]], "relaxed_in": "r²SCAN+rVV10", "starting_structure": "a calculated one from the Alexandria database"}, "values": {"r²SCAN_gap_without_the_coupling_eV": 0.56, "r²SCAN_gap_with_the_coupling_eV": 0.59, "valence_top_at": "near k = (0.51, 0.01, 0)", "conduction_bottom_at": "near k = (0.5, 0, 0)", "valence_spin_splitting_meV": 0, "valence_spin_splitting_coefficient_α_eV_Å": 0, "conduction_spin_splitting_meV": 0, "conduction_spin_splitting_coefficient_α_eV_Å": 0}, "ground_state": {"method": "r²SCAN+rVV10", "program": "our DFT code", "energy_above_hull_meV_per_atom": 30, "magnetic_order": "none"}, "repeats": [{"of": "a study of the band edges with spin–orbit coupling", "report": ["VASP calculated the crystal again in r²SCAN with spin–orbit coupling, self-consistently and with no atom moved. VASP's levels were taken at the k-points of our DFT code's edges. The bands without the coupling are our DFT code's.", "Band gap with the coupling: 0.60 eV, indirect, from a point near k = (0.51, 0.01, 0) to a point near k = (0.5, 0, 0). At the valence edge's k-point the direct gap is only 2.1 meV wider. Here k is in the reciprocal axes of the conventional cell.", "Without the coupling, neither edge is a threefold level that lies clear of the other bands, so no split-off energy is given.", "The crystal has an inversion, which with time reversal keeps every level twofold, so no band's spins are split."]}], "notes_on_the_results": {"notes": ["Without the coupling, neither edge is a threefold level that lies clear of the other bands, so no split-off energy is given.", "The remaining notes are on the crystal's structure and ground state.", "At its size, the gap in r²SCAN+rVV10 is typically 20 to 40% too narrow, by our tests, and can be under half the real one."]}, "run_times": {"this_property": ["Our DFT code, r²SCAN single point, 2 runs (8 atoms): 11 s (40 k-points) and 18 s (160 k-points) on 4 vCPUs (Intel Xeon).", "Our DFT code, r²SCAN single point with band energies, 2 runs (8 atoms, 100 k-points): 15 s (bands at 96 k-points) and 26 s (bands at 8 k-points) on 4 vCPUs.", "Our DFT code, r²SCAN+SOC single point with band energies (8 atoms, 60 k-points, with a search for the band edges over many further k-points): 9 s on 16 vCPUs (Intel Xeon).", "Together these used 7.1 vCPU-minutes."]}}